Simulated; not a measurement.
{"formula": "MnNpO4(OH)2", "space_group": "P-1", "property": "magnetic ground state among collinear orders", "method": {"name": "r²SCAN+U (U = 1.7 eV on Mn and 1 eV on Np)", "program": "dft", "known_error": "On oxides and halides with a U in our tests, it told rightly whether a magnet has a net moment or is an antiferromagnet in 158 of 184, missed measured ordered moments by 0.3 μB on average, and gave an order to 10 of 11 that really have none."}, "notes": ["The moments are spins alone, and a site's is that within a sphere whose radius is about 0.4 of its atom's shortest bond.", "A label such as O3 counts that element's sites, in the structure's order.", "The values with spin–orbit coupling rest on a further run, with no atom moved and the spins started along c. All the others leave it out.", "In our tests on oxides, the gap in r²SCAN with a U missed measured ones by 0.5 eV on average, and was about as often too wide as too narrow.", "With spin–orbit coupling a gap in r²SCAN+U is usually too narrow, so it needn't be nearer the real one than the gap without."], "caution": "Some of these results are doubtful; see the notes after them.", "values": {"magnetic_order": "ferromagnetic", "kind_of_order_is_decided_in_this_method": true, "net_moment_μB_per_formula_unit": 4.0, "magnetisation_T": 0.43, "site_moments_μB": {"Mn": 3.28, "Np": 0.25, "O3": -0.08}, "with_spin_orbit": {"sizes_of_spin_moments_μB": {"Mn": 3.28, "Np": 0.24}, "net_spin_moment_μB_per_formula_unit": 3.99}, "without_it_on_the_same_k_points": {"sizes_of_spin_moments_μB": {"Mn": 3.28, "Np": 0.25}, "net_spin_moment_μB_per_formula_unit": 4.0}, "list_of_orders": [{"order": "parallel spins", "energy_meV_per_magnetic_atom": 0}, {"order": "spins opposed in none of the Mn–Mn pairs at 4.94 Å, half at 5.01 Å and half at 5.53 Å", "energy_meV_per_magnetic_atom": 0.7}, {"order": "spins opposed in none of the Mn–Mn pairs at 4.94 Å, all at 5.01 Å and all at 5.53 Å", "energy_meV_per_magnetic_atom": 1.2}, {"order": "spins opposed in all of the Mn–Mn pairs at 4.94 Å, all at 5.01 Å and none at 5.53 Å", "energy_meV_per_magnetic_atom": 17.2}]}, "structure": {"cell": {"a": 4.944, "b": 5.013, "c": 5.53, "alpha": 64.32, "beta": 65.88, "gamma": 66.29}, "sites": [["Mn", "1a", 0, 0, 0], ["Np", "1h", 0.5, 0.5, 0.5], ["O", "2i", 0.0682, 0.7768, 0.7661], ["O", "2i", 0.2759, 0.5725, 0.2737], ["O", "2i", 0.3602, 0.1293, 0.7583], ["H", "2i", 0.1222, 0.2511, 0.2176]], "relaxed_in": "r²SCAN+U (U = 1.7 eV on Mn and 1 eV on Np)", "starting_structure": "a calculated one from the Alexandria database"}, "ground_state": {"method": "r²SCAN+U", "program": "dft", "energy_above_hull_meV_per_atom": 100}, "notes_on_the_results": {"notes": ["By their coarse meshes of k-points, the list's energies can be several meV off.", "The pairs that O bridges at over 140° are Mn–O–Np at 3.66 Å (142°).", "This is the lowest state found from nine collinear starts. The list's distances and energies, per Mn, are from rougher runs with fewer k-points, on the structure relaxed from parallel spins. With the full k-points, and relaxed only where that promised a gain, the best other state of short period (spins opposed in none of the pairs at 4.94 Å, all at 5.01 Å and all at 5.53 Å) lies 1.3 meV per Mn higher. An order that turns over less often, as with two layers up and two down, or unevenly, as with one spin in four, lies closer to parallel spins, at +0.7 meV per Mn with the full k-points, but isn't counted as the best other state. The list leaves out further states, from +17.4 up.", "The electrons with a U may settle in several states, and this is the lowest that a search found in this cell."]}}